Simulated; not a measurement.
{"formula": "Ca4BiAsBr2", "space_group": "P2/m", "property": "effective masses", "method": {"name": "r²SCAN+rVV10 without spin–orbit coupling or phonons, as the bare bands' conductivity masses, averaged over each edge's carriers at 300 K", "program": "The DFT code and BoltzTraP2 26.3.1", "known_error": "Without spin–orbit coupling, masses in compounds of Tl, Pb, Bi, Po or At can be far off, and in our tests on two lead chalcogenides were about four times the measured ones or more."}, "notes": ["A carrier's mass is the harmonic mean over directions.", "The distance to the next band is the least at one k-point, among the states within 0.1 eV of the edge.", "Spin–orbit coupling on its heavy atoms can change the masses markedly.", "The remaining notes are on the crystal's structure and ground state.", "Without spin–orbit coupling, the gap in r²SCAN+rVV10 of a compound of Pb, Bi or Po can be far wider than the real one, as it is in PbTe and Bi₂Te₃.", "With spin–orbit coupling a gap in r²SCAN+rVV10 is usually too narrow, so it needn't be nearer the real one than the gap without."], "values": {"electron_mass_mₑ": 0.42, "electron_masses_by_direction_mₑ": {"along b": 0.29, "at 5° from [101]": 0.45, "at 6° from [10−1]": 0.63}, "electron_density_of_states_mass_mₑ": 0.46, "effective_density_of_conduction_states_at_300_K_per_cm3": 7.7e+18, "conduction_bottom_at": "Γ", "distance_to_the_next_conduction_band_eV": 0.0, "hole_mass_mₑ": 0.65, "hole_masses_by_direction_mₑ": {"along b": 0.24, "at 11° from the normal to the bc plane": 3.4, "at 11° from c": 5.3}, "hole_density_of_states_mass_mₑ": 1.3, "effective_density_of_valence_states_at_300_K_per_cm3": 3.6e+19, "valence_top_at": "Γ", "distance_to_the_next_valence_band_eV": 0.26}, "structure": {"cell": {"a": 7.492, "b": 4.43, "c": 7.72, "beta": 110.22}, "sites": [["Ca", "2m", 0.2152, 0, 0.7273], ["Ca", "2n", 0.2202, 0.5, 0.2554], ["Bi", "1a", 0, 0, 0], ["As", "1f", 0, 0.5, 0.5], ["Br", "1e", 0.5, 0.5, 0], ["Br", "1g", 0.5, 0, 0.5]], "relaxed_in": "r²SCAN+rVV10", "starting_structure": "a calculated one from the Alexandria database"}, "ground_state": {"method": "r²SCAN+rVV10", "program": "dft", "energy_above_hull_meV_per_atom": 73, "magnetic_order": "none"}, "run_times": {"this_property": ["r²SCAN+rVV10 single point with band energies, 5 runs (8 atoms, 45 k-points): from 7 s (bands at 72 k-points) to 13 s (bands at 320 k-points) on 16 vCPUs, summing to 51 s.", "r²SCAN+rVV10 single point with band energies (8 atoms, 45 k-points, bands at 12 k-points): 9 s on 4 vCPUs (Intel Xeon).", "BoltzTraP2, band interpolation and Boltzmann transport (8 atoms, 4 bands, 583 irreducible k-points): 25 s on 4 vCPUs (Intel Xeon).", "Together these used 16 vCPU-minutes."]}}